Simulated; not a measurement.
{"formula": "Ta2Te3", "space_group": "C2/m", "property": "vacancy", "of": {"defect": "Te vacancy", "site": ["Te", "4i", 0.3968, 0, 0.0277], "charge": 0}, "method": {"name": "r²SCAN+rVV10 supercell, relaxed in a fixed cell", "program": "dft", "known_error": "In 25 pure metals the vacancy's energy was 0.3 eV from the measured one on average and up to 1.1 eV off; no alloy or metallic compound was checked, and of magnetic compounds only two oxides, whose O vacancies were 0.3 and 0.9 eV too high."}, "notes": ["It is in a supercell of 50 atoms that repeats every 11.5 Å.", "In the compound the chemical potential of Te is at most its element's, and wherever it is lower, the vacancy costs less by as much.", "An element's sites are numbered in the order in which the structure lists them.", "The values leave out spin–orbit coupling."], "caution": "The crystal's structure or ground state is in some doubt; see the notes after the results.", "values": {"formation_energy_with_its_atom_put_in_its_element_eV": 2.46, "the_same_with_no_atom_moved_eV": 3.32, "element_as": "trigonal Te (space group P3_121)", "change_of_net_moment_muB": 0.0}, "structure": {"cell": {"a": 14.673, "b": 3.518, "c": 12.294, "beta": 123.47}, "sites": [["Ta", "4i", 0.0835, 0, 0.1448], ["Ta", "4i", 0.2721, 0, 0.6117], ["Te", "4i", 0.0695, 0, 0.361], ["Te", "4i", 0.3104, 0, 0.2878], ["Te", "4i", 0.3968, 0, 0.0277]], "relaxed_in": "r²SCAN+rVV10", "starting_structure": "a measured one from the Crystallography Open Database"}, "ground_state": {"method": "r²SCAN+rVV10", "program": "dft", "energy_above_hull_meV_per_atom": 0, "magnetic_order": "none"}, "notes_on_the_results": {"notes": ["Of the sites that DFT relaxed, the cheapest is Te3.", "Relaxing moves the nearest atoms: 4 Ta by 0.25 Å outwards on average; 1 Te by 0.58 Å inwards.", "A learned potential (PET-OMat) gave DFT its first guesses, and found no other low minimum by pushing the atoms around this vacancy. From the undistorted crystal, DFT reached the same energy. Also relaxed: Te2, 0.32 eV higher (its largest move is Te's 0.20 Å); Te1, 0.61 eV higher (its largest move is Te's 0.24 Å). That comparison is only on the relaxation's coarser k-points.", "The remaining notes are on the crystal's structure and ground state.", "Learned potentials relaxed some other structures of this formula and put them higher, and DFT didn't calculate them, so one may still be lower."]}, "run_times": {"this_property": ["The learned potential PET-OMat, relaxations of a supercell with a vacancy (49 atoms, 3 defect positions): 41 s on 16 vCPUs (AMD EPYC).", "r²SCAN+rVV10 relaxation in a fixed cell, 5 runs (16 k-points): from 73 s to 2.2 min (both of those: 49 atoms, 7 steps) on 16 vCPUs (AMD EPYC), summing to 8.0 min.", "r²SCAN+rVV10 single point, 13 runs: from 39 s (49 atoms, 16 k-points) to 4.1 min (49 atoms, 16 k-points, spin-polarised) on 16 vCPUs, summing to 24 min.", "r²SCAN+rVV10 single point (10 atoms, 80 k-points): 16 s on 4 vCPUs (AMD EPYC).", "Together these used 8.8 vCPU-hours.", "Its runs, timed or not, include those on the perfect crystal, but not any shared ones behind its element's energy."]}}